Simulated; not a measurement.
{"formula": "Fe6AlSn", "space_group": "P4/mmm", "property": "electric field gradients and quadrupole couplings", "method": {"name": "r²SCAN", "program": "dft", "known_error": "In our tests on 74 crystals, none a known magnet or with a U, 83 quadrupole couplings lay typically 10% from the measured ones, but small ones can be far off, and in four salts with nearly degenerate d orbitals Fe's Mössbauer splittings were mostly 1.6 to 3 times too large."}, "notes": ["The gradients are for atoms at rest. Vzz is the tensor's principal value of largest size. A coupling is the size of eQVzz/h, for the isotope's tabulated quadrupole moment Q (Stone, IAEA, INDC(NDS)-0833, 2021). A site's number counts its element's sites in the structure's order.", "Spin–orbit coupling is left out, which can move the gradients at and beside Sn. In our tests it moved some heavy elements' by next to nothing, and Bi's in Bi₂Se₃ by over half.", "The gradients are those of the magnetic state, whose order, uneven filling of the orbitals or slight distortion can give a site a gradient or an asymmetry that the structure's symmetry forbids. Where it makes a site's atoms differ, the largest is given. An NQR line leaves out the hyperfine field of that order, which would split it.", "The remaining notes are on the crystal's structure and ground state.", "r²SCAN puts the magnetic metals Cr, Fe and Co too low in energy beside many of their compounds, so one that has been made can seem unstable, most of all where that element is among its competing phases. r²SCAN puts grey tin, the reference for Sn, about 0.1 eV per atom too far below white tin, the metal (against the real difference in Mehl et al., arXiv:2010.07168). So a metal's formation energy can be about 0.1 eV too high for each Sn atom, as our fit to measured intermetallics also finds, with a wide scatter. That changes its energy above the hull only where elemental Sn is a competing phase.", "r²SCAN can give a metal moments that are too large, or that the real one lacks, and can choose the wrong order."], "caution": "Some of these results are doubtful; see the notes after them.", "structure": {"cell": {"a": 3.92, "c": 6.76}, "sites": [["Fe", "1a", 0, 0, 0], ["Fe", "1d", 0.5, 0.5, 0.5], ["Fe", "4i", 0, 0.5, 0.2638], ["Al", "1b", 0, 0, 0.5], ["Sn", "1c", 0.5, 0.5, 0]], "relaxed_in": "r²SCAN", "starting_structure": "a calculated one from the Open Quantum Materials Database"}, "values": {"sites": {"Fe1": {"Vzz_1e21_V_per_m2": -2.07, "asymmetry": 0.0}, "Fe2": {"Vzz_1e21_V_per_m2": 0.02}, "Fe3": {"Vzz_1e21_V_per_m2": 1.72, "asymmetry": 0.29}, "Al": {"Vzz_1e21_V_per_m2": 0.09, "asymmetry": 0.0, "Vzz_axis": "along c", "isotope": "27Al", "quadrupole_coupling_size_MHz": 0.321, "highest_NQR_line_MHz": 0.096}, "Sn": {"Vzz_1e21_V_per_m2": 1.6, "asymmetry": 0.0}}}, "ground_state": {"method": "r²SCAN", "program": "dft", "energy_above_hull_meV_per_atom": 86, "magnetic_order": "ferromagnetic"}, "notes_on_the_results": {"notes": ["At Al, a coarser mesh of k-points changes the gradient by 12%.", "By Löwdin's projections, Al's p orbital along the axis of Vzz holds 0.98 electrons, and the two across it 0.96 each on average. These counts move charge from anions to cations, so they compare only between sites with like neighbours, and to about 0.03 electron. In our tests an imbalance of under 0.2 electron followed the gradient poorly.", "At Fe1, Fe2, Fe3 and Sn, a coarser mesh of k-points may change the gradient by up to a quarter, or by 0.04 × 10²¹ V/m² where it is small.", "At Fe2 the asymmetry comes out as 0.00. Only Vzz is given as a value, and it shows only that the gradient is near zero, since in a metal so small a one may be mostly the k-mesh's noise.", "The remaining notes are on the crystal's structure and ground state.", "The crystal's relaxation moved far from the starting structure."]}, "run_times": {"this_property": ["r²SCAN single point with electric field gradients, 2 runs (8 atoms, spin-polarised): 42 s (1,728 k-points) and 76 s (3,872 k-points) on 16 vCPUs (AMD EPYC).", "r²SCAN single point (8 atoms, 810 k-points, spin-polarised): 64 s on 4 vCPUs (AMD EPYC).", "Together these used 36 vCPU-minutes."]}}